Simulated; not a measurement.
{"property": "binding of a point defect to a dislocation", "host": "SiC", "host_structure": "zinc-blende", "dislocation": "perfect screw dislocation", "burgers_vector": "1/2⟨110⟩, 3.08 Å long", "line": "⟨110⟩", "form": "glide set, reconstructed with a double period, which in r²SCAN lies 0.05 eV/Å above the lowest form found", "defect": "interstitial Si", "series": ["Interstitials at the perfect screw dislocation (glide set) in 3C-SiC, by defect", "Interstitial Si at the dislocations of 3C-SiC, by dislocation"], "definition": "The defect's energy in the perfect crystal less that at its best place found at the core, each over the same cell without it, so that a positive value means attraction. The defect is defined by the atoms added and removed, and may take any shape. The main value has the Fermi level at the middle of each method's own gap, and on each side the charge that HSE06 makes stable there, among those found. The cores' own bands keep their filling.", "cell": "A periodic cell of 576 atoms, 12.3 Å long along the line, has two straight dislocations of opposite sign. Each lies 15 Å from the nearest other, and the cell was strained to cancel its mean stress, except along the line. They were begun undissociated, and the cell is too small for widely split partials. One dislocation takes the defect.", "method": "Plane-wave PAW DFT in our DFT code, at 0 K, with no vibrations or spin–orbit coupling. Every run has a cutoff of 330 eV (the middle of its fade, and below the program's default for many elements) and Gaussian smearing of 0.01 eV. r²SCAN relaxed the structures, at its own lattice. The values in HSE06 and a dielectric-dependent r²SCAN hybrid (15.3% exact exchange, which is 1/ε∞ in r²SCAN) are single points on those. Each supercell's energy follows our DFT code's search for lower electronic states, magnetic ones included. The reference is a perfect supercell of 576 atoms with the same length along the line. Forces are under 0.02 eV/Å, at the k-point (¼, ¼, ¼). Charged cells have Kumagai and Oba's correction, with r²SCAN's static permittivity (a mean of 9.8), and the two cells are aligned by the potential at the atoms farthest from the cores. A charge counts only where our own test finds its carriers bound to the defect, and not spread through the cell or along a core. A carrier that only a hybrid's own relaxation would trap is missed.", "search": "At the core the learned potential PET-MAD made 96 relaxations, from unlike hollows and other places and from random leaps. At each charge of the main search another learned potential relaxed 76 starts. In 96 more in all, the interstitial had changed places with a near atom. DFT relaxed 16 structures: the lowest of those, and at other charges its own lowest and some with a bond opened. The perfect crystal was searched likewise, with 15 in DFT.", "known_errors": "This kind of calculation missed its small check against measurements. In Si, r²SCAN binds neutral O 44% and neutral B 90% more strongly than measured, and neutral Au 53% more weakly, though measurements average over sites. A weaker check of sites, mostly against images of nitride alloys, passed with 9 of 10: in eight cases in GaN, AlN and diamond (four from one experiment) r²SCAN puts the solute on the observed side of the core, as its size alone would, and in GaN it picks the dislocation that gathers more Al, but not the one that gathers more Mg. Binding energies in other hosts, and the charge levels, are unchecked. In 15 repeats, a cell with 1.8 times the atoms changed r²SCAN's binding by 0.025 eV (3%) on average, and by up to 0.08 eV (20%) for a charged dopant in GaAs. In 5, a longer line changed it by 0.016 eV (1%) on average. In 29 random cases, two searches from different seeds, one twice as wide and neither with exchanges of atoms, gave main values within 0.05 eV in 25. For a vacancy and an interstitial in SiC they differed by 0.6 and 0.7 eV (19 and 66%). In 6 cases the energy at some charge differed by over 0.1 eV, so the other charges and the levels are less sure. On 67 bindings in 14 semiconductors, r²SCAN in VASP differed by 0.024 eV (2%) on average, and at most by 0.18 eV (43%), for Cu in InP. That leaves out five in which VASP ended in another spin state, and those in which it gave no value. In 58 tests of r²SCAN, PBEsol and RPBE on small cells, these settings gave forces within 0.5% of those at 600 eV with the default cores.", "doubts": ["Some of these results are doubtful; see the notes after them."], "charge": {"at_the_core": 0, "in_the_perfect_crystal": 3}, "binding_energy_eV": {"r²SCAN": 5.44, "HSE06": 5.02, "dielectric-dependent r²SCAN hybrid": 5.53}, "agreement": "All find attraction. They span 0.51 eV, or 10% of their mean size.", "by_charge": {"+3": {"r²SCAN at the core": "not calculated", "r²SCAN in the perfect crystal": "a central Si with 4 C at 1.83–1.84 Å, 1.0 μB"}, "+2": {"r²SCAN at the core": "2 Si + 2 C at 0.79–1.74 Å from the defect's middle, 0.0 μB", "r²SCAN in the perfect crystal": "a central Si with 4 C at 1.83–1.84 Å, 0.0 μB", "binding_eV": {"r²SCAN": 5.45, "HSE06": 5.5}}, "+1": {"r²SCAN at the core": "2 Si + 3 C at 0.46–2.07 Å from the defect's middle, 1.0 μB", "r²SCAN in the perfect crystal": "a central Si with 4 C at 1.83–1.84 Å, 1.0 μB", "binding_eV": {"r²SCAN": 6.29, "HSE06": 6.37}}, "0": {"r²SCAN at the core": "2 Si + 2 C at 0.45–1.98 Å from the defect's middle, 0.0 μB", "r²SCAN in the perfect crystal": "2 Si + 2 C at 1.04–1.68 Å from the defect's middle, 0.0 μB", "binding_eV": {"r²SCAN": 6.99, "HSE06": 7.13}}, "−1": {"r²SCAN at the core": "not calculated", "r²SCAN in the perfect crystal": "leaves electrons in a band"}, "−2": {"r²SCAN at the core": "leaves electrons in a band", "r²SCAN in the perfect crystal": "leaves electrons in a band"}}, "charge_levels": {"about": "Transitions between the charges that count, in eV above the perfect crystal's valence edge, so with no shallow, hydrogen-like ones. HSE06 has only the charges that r²SCAN makes stable, or nearly so, in or near its gap, at the core or in the crystal. The core's are given only within the window in which the clean core stays neutral, as judged by the clean array's bands and by opening a bond to trap two carriers.", "r²SCAN": {"crystal's_gap": 1.72, "in_the_perfect_crystal": {"+3/+2": 1.28, "+2/0": 1.42}, "window": [0.28, 1.72], "at_the_core": {"+2/+1": 0.65, "+1/0": 0.66}, "binding_eV_with_the_Fermi_level_at_the_window's_ends": [4.45, 6.99]}, "HSE06": {"crystal's_gap": 2.23, "in_the_perfect_crystal": {"+3/+2": 1.74, "+2/0": 1.85}, "window": [0.49, 2.23], "at_the_core": {"+2/0": 1.04}, "binding_eV_with_the_Fermi_level_at_the_window's_ends": [4.24, 7.13]}}, "by_place": {"about": "r²SCAN's binding at each unlike place that it relaxed, with the charge 0 there and in the perfect crystal. It leaves out 1 where the defect didn't hold that charge or the other dislocation changed, which may be lower.", "columns": ["x from the core's middle (Å)", "y", "the clean site's volume (% over the crystal's)", "nearest atoms", "binding (eV)"], "rows": [[1.7, 0.9, 1.6, "2 Si + 2 C at 0.45–1.98 Å from the defect's middle", 6.99], [-0.3, -0.5, 5.8, "a central Si with 2 C at 1.79–1.81 Å", 5.78]]}, "structures_in_r²SCAN": {"about": "Of the main states. Atoms are given in Å from the middle of the defect, with z along the line, and at the core y normal to {111}. The crystal's nearest neighbours are 1.89 Å apart. An interstitial's clean site is the six nearest atoms of the clean cell.", "clean_core": {"period_ang": 6.16, "in_6.16_ang_of_line": {"rings_of_3_4_5_or_7_atoms": {"5": 4, "7": 8}, "atoms_without_their_four_usual_neighbours": {"C bonded to 1 C and 3 Si": 2, "Si bonded to 3 C and 1 Si": 2}}, "shortest_and_longest_bonds_ang": {"Si–C": [1.82, 2.04], "C–C": [1.68, 1.68], "Si–Si": [2.52, 2.52]}, "least_and_greatest_bond_angle_deg": [89, 128]}, "at_the_core": {"ang_from_the_core's_middle": 2.0, "clean_site's_Voronoi_volume_percent_over_the_crystal's": 1.6, "electron's_potential_energy_at_the_clean_site_over_the_far_atoms'_eV": -0.24, "nearest_atoms": "2 Si + 2 C at 0.45–1.98 Å from the defect's middle", "host_atoms_that_moved_over_0.3_bonds": 3, "moment_added_to_the_cell_muB": 0.0, "atoms": ["Si 0.23 -0.03 -0.39", "C 0.41 1.01 1.09", "C -1.07 -1.18 0.36", "Si -0.24 -0.60 1.87", "C 1.38 -1.29 -1.01", "C 0.40 1.01 -1.93", "Si -0.96 2.21 0.93", "Si -2.65 -0.31 0.19", "Si 0.50 -0.74 -2.60", "C -2.61 1.50 0.53", "Si 2.06 1.89 1.23", "C 1.33 -1.23 2.54", "Si 3.08 -0.58 -0.69", "C 3.00 1.31 -0.38", "Si -1.31 -3.03 0.21", "Si 2.08 1.90 -1.87"]}, "in_the_perfect_crystal": {"nearest_atoms": "a central Si with 4 C at 1.83–1.84 Å", "host_atoms_that_moved_over_0.3_bonds": 0, "moment_added_to_the_cell_muB": 1.0, "charge_correction_eV": 0.89, "atoms": ["Si 0.00 0.00 0.00", "C -0.87 0.58 1.50", "C -0.87 0.58 -1.51", "C 1.74 0.58 0.00", "C 0.00 -1.83 0.00", "Si 0.97 1.36 1.68", "Si 0.97 1.36 -1.68", "Si -1.94 1.36 0.00", "Si -0.98 -1.39 1.70", "Si -0.98 -1.39 -1.70", "Si 1.97 -1.39 0.00"]}}, "notes_on_the_results": {"doubts": ["This form of the core is metastable, and its atoms have moved, so part of the binding may be its own fall towards a lower form.", "Our DFT code warned of gap_may_close in HSE06 and the dielectric-dependent r²SCAN hybrid.", "Our DFT code warned of replaced_spins in r²SCAN."]}, "run_times": ["r²SCAN relaxation of the host alone in the dipole's cell, with a search for lower electronic states, in our DFT code (576 atoms): 334 s on 16 vCPUs (AMD EPYC).", "a search of a defect's sites and shapes, with the learned potential PET-MAD, 2 runs (576 atoms): 438 to 575 s each on 16 vCPUs (AMD EPYC, Intel Xeon).", "r²SCAN relaxation of the defect in the dipole's cell, with a search for lower electronic states, in our DFT code, 16 runs (577 atoms): 19 to 84 s each on one H100.", "relaxations with a learned potential, and not DFT, 15 runs (577 atoms): 11 to 34 s each on one shared H100.", "HSE06 single point of the defect in the dipole's cell, with a search for lower electronic states, in our DFT code, 3 runs (577 atoms): 29 to 31 s each on one H100.", "HSE06 single point of the host alone in the dipole's cell, with a search for lower electronic states, in our DFT code (576 atoms): 31 s on one H100.", "r²SCAN relaxation of carriers that the clean core traps, in the dipole's cell, with a search for lower electronic states, in our DFT code, 4 runs (576 atoms): 308 to 1,838 s each on 16 vCPUs (AMD EPYC).", "HSE06 single point of carriers that the clean core traps, in the dipole's cell, with a search for lower electronic states, in our DFT code (576 atoms): 28 s on one H200.", "HSE06 single point of carriers that the clean core traps, in the dipole's cell, with a search for lower electronic states, in our DFT code (576 atoms): 31 s on one H100.", "dielectric-dependent r²SCAN hybrid single point of the defect in the dipole's cell, with a search for lower electronic states, in our DFT code (577 atoms): 40 s on one H100.", "dielectric-dependent r²SCAN hybrid single point of the host alone in the dipole's cell, with a search for lower electronic states, in our DFT code (576 atoms): 40 s on one H200.", "r²SCAN relaxation of the host alone in the perfect supercell, with a search for lower electronic states, in our DFT code (576 atoms): 245 s on 16 vCPUs (AMD EPYC).", "r²SCAN relaxation of the defect in the perfect supercell, with a search for lower electronic states, in our DFT code, 15 runs (577 atoms): 18 to 37 s each on one H100.", "HSE06 single point of the defect in the perfect supercell, with a search for lower electronic states, in our DFT code, 4 runs (577 atoms): 30 to 58 s each on one H100.", "HSE06 single point of the host alone in the perfect supercell, with a search for lower electronic states, in our DFT code (576 atoms): 29 s on one H200.", "dielectric-dependent r²SCAN hybrid single point of the defect in the perfect supercell, with a search for lower electronic states, in our DFT code (577 atoms): 46 s on one H100.", "dielectric-dependent r²SCAN hybrid single point of the host alone in the perfect supercell, with a search for lower electronic states, in our DFT code (576 atoms): 36 s on one H200."]}